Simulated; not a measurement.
{"formula": "Sc3Ga5O12", "space_group": "Ia-3d", "property": "point defect", "of": {"defect": "O vacancy"}, "method": {"name": "DD-RSH-CAM supercell at one k-point, with the atoms held where r²SCAN left them after a search in PBEsol, and corrected for its size", "program": "VASP 6.6.1, with our DFT code for the band gap and the permittivities, and pydefect 0.10.1 for the correction", "known_error": "Seven anion vacancies' levels were 0.2 eV from measured ones on average."}, "notes": ["Charges from +2 to 0 were calculated, in a supercell of 80 atoms whose images lie 10.3 Å apart. There, at one mean-value k-point, away from Γ, VASP relaxed six defect structures with PBEsol, and then, with r²SCAN, the best at each charge that the defect held. A relaxation stops, often at its first step in the second functional, once it is predicted to gain under 4 meV more in the first or 8 meV in the second, and that gain is counted. One that runs out of steps may have up to 50 meV left. The size correction (after Kumagai and Oba) uses a static permittivity of 21.", "In our tests on nine oxides of Zn, Cd or main-group metals, DD-RSH-CAM's gap was always wider than the measured one, by 0.7 eV on average. So this gap may be too wide, and levels may lie nearer one edge or both than is given.", "The remaining notes are on the crystal's structure and ground state.", "The gap in r²SCAN is typically 20 to 30% too narrow, by our tests."], "caution": "Some of these results are doubtful; see the notes after them.", "structure": {"cell": {"a": 11.95}, "sites": [["Sc", "24c", 0.125, 0, 0.25], ["Ga", "16a", 0, 0, 0], ["Ga", "24d", 0.375, 0, 0.25], ["O", "96h", 0.0242, 0.0596, 0.6519]], "relaxed_in": "r²SCAN", "starting_structure": "a calculated one from the Alexandria database"}, "values": {"host_band_gap_eV": 6.74, "stable_charges": [2, 0], "further_charges_may_be_stable": true, "transition_levels": [{"charges": "+2/0", "above_valence_band_eV": 3.97, "below_conduction_band_eV": 2.78}]}, "ground_state": {"method": "r²SCAN", "program": "our DFT code", "energy_above_hull_meV_per_atom": 51, "magnetic_order": "none"}, "notes_on_the_results": {"notes": ["VASP then ran DD-RSH-CAM on three of the defect's structures and on the perfect cell, with the atoms held. Those are the states that were stable in r²SCAN or might become so, and the hybrid hasn't tested any other charge. The valence-band top is the perfect cell's highest level, moved by r²SCAN's step from its k-point to the true top, and the gap of 6.7 eV is DD-RSH-CAM's by our DFT code. DD-RSH-CAM's share of exact exchange falls from 100% at short range to 24% at long range, which is the inverse of the crystal's electronic permittivity, and is half way between at 0.3 Å.", "As the Fermi level rises through the gap, the defect's charge goes from +2 to 0. (+2/0) lies 3.97 eV above the valence-band top and 2.78 eV below the conduction-band bottom. It takes more than one electron at once, but there the charge +1 lies 0.01 eV higher, so near that a negative U isn't shown. No negative state was found to be stable in the gap.", "Counting from the valence-band top, the study from r²SCAN's energies, in HSE06's gap of 5.4 eV, has (+2/+1) at 2.83 eV; (+1/0) at 2.85 eV. That puts (+2/+1) 2.61 eV and (+1/0) 2.59 eV below HSE06's conduction-band bottom.", "At a charge of +2, its 2 nearest Ga (at first 1.83 to 1.97 Å away) move about 0.25 Å outwards. At a charge of 0, its 2 nearest Ga (at first 1.83 to 1.97 Å away) move by 0.1 to 0.4 Å inwards.", "No run was made at a negative charge, since the search stops where PBEsol shows no level of the defect's own for more electrons, so such a state isn't ruled out."]}, "run_times": {"this_property": ["Our DFT code, r²SCAN DFPT permittivity and Born charges with their ground state (80 atoms, 3×3×3 k-mesh, further k-points of its own for the field's response): 5 s on one H100 GPU.", "Our DFT code, RPA@r²SCAN dielectric matrix at one q-point with its ground state (80 atoms, 1 k-point, 3,559 empty bands, 100 eV screening cutoff): 6.3 min on 16 vCPUs (AMD EPYC).", "Our DFT code, DD-RSH-CAM single point (80 atoms, 2×2×2 k-mesh): 4.3 min on 16 vCPUs (AMD EPYC).", "Our DFT code, r²SCAN single point (80 atoms, 3×3×3 k-mesh): 19 s on 4 vCPUs (Intel Xeon 6975P-C).", "Our DFT code, HSE06 single point (80 atoms, 2×2×2 k-mesh): 4.2 min on 16 vCPUs (Intel Xeon).", "Our DFT code, r²SCAN single point with band energies (80 atoms, 3×3×3 k-mesh, bands at 4 k-points): 25 s on 4 vCPUs (Intel Xeon 6975P-C).", "Our DFT code, r²SCAN DFPT Γ-point phonons, permittivity and Born charges with their ground state (80 atoms, 3×3×3 k-mesh, further k-points of its own for the field's response): 11 s on one H100 GPU.", "pydefect, finite-size charge corrections, 8 runs: 2 to 3 s each on 4 vCPUs, summing to 18 s.", "Its runs, timed or not, include those on the perfect crystal, and the semilocal search for the defect's structures."]}}